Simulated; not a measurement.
{"formula": "BaBiMgF7", "space_group": "P2_1/c", "property": "lattice thermal conductivity", "of": {"temperature_K": 300}, "method": {"name": "the phonons' Boltzmann equation with three-phonon, four-phonon and isotope scattering, and wave-like tunnelling between branches, on forces from r²SCAN", "program": "The DFT code, phono3py 4.13 and FourPhonon 1.3, with our own scripts for the force constants", "known_error": "In our test of r²SCAN near 300 K on 7 crystals with such strongly damped phonons, it was typically a factor of 1.4 from the measured value, and mostly too low."}, "notes": ["The crystal is taken as perfectly ordered, and any mixing of its elements on one kind of site, as in a solid solution, would usually lower the conductivity, and greatly if their masses differ widely.", "The conductivity is a mean over directions, for the perfect lattice as it is at 0 K, whether or not that survives to this temperature.", "The force constants were fitted to the forces in 70 randomly displaced supercells, with Born charges found by perturbation theory with r²SCAN.", "The strongest bonds set the cubic forces' share, which says little of a loosely held atom.", "The carriers' medians are weighted by the heat that each mode carries, and that of the free path needn't be the product of the other two. These medians follow whichever modes still carry the heat, so more scattering can raise them.", "Branches are counted from the lowest at each wavevector.", "The phonons' mesh has 105 wavevectors, and a listed mode's share of the heat is that of all its equivalent wavevectors together. The modes nearest Γ also stand for the longer waves that the mesh misses, so their shares, and those of the lowest frequencies, depend on the mesh. The four-phonon rates are sampled at random, so the lifetime and share of a mode that is scattered mostly that way can be far off.", "Tunnelling between branches is in the conductivity, and is left out of the shares of the heat and of the medians.", "An element's sites are numbered in the order in which the structure lists them.", "Wavevectors q are in the reciprocal axes of the conventional cell.", "The vibrations are calculated without spin–orbit coupling, which can shift them with such heavy atoms.", "The remaining notes are on the crystal's structure and ground state.", "Without spin–orbit coupling, the gap in r²SCAN of a compound of Pb, Bi or Po can be far wider than the real one, as it is in PbTe and Bi₂Te₃.", "With spin–orbit coupling a gap in r²SCAN is usually too narrow, so it needn't be nearer the real one than the gap without."], "caution": "Some of these results are doubtful; see the notes after them.", "structure": {"cell": {"a": 5.595, "b": 10.859, "c": 9.663, "beta": 93.56}, "sites": [["Ba", "4e", 0.247, 0.155, 0.0262], ["Bi", "4e", 0.2745, 0.5785, 0.1382], ["Mg", "4e", 0.2067, 0.6483, 0.7937], ["F", "4e", 0.0037, 0.7096, 0.2268], ["F", "4e", 0.077, 0.1128, 0.5914], ["F", "4e", 0.0922, 0.551, 0.6383], ["F", "4e", 0.3178, 0.7292, 0.9707], ["F", "4e", 0.3535, 0.0016, 0.3845], ["F", "4e", 0.3948, 0.5198, 0.35], ["F", "4e", 0.478, 0.7492, 0.2254]], "relaxed_in": "r²SCAN", "starting_structure": "a calculated one from the Alexandria database"}, "values": {"conductivity_W_per_m_K": 0.89, "conductivity_by_axis_W_per_m_K": {"a": 0.84, "b": 0.95, "c": 0.86}, "principal_conductivities_W_per_m_K": [0.81, 0.89, 0.95], "isotopically_pure_conductivity_W_per_m_K": 0.89, "conductivity_in_100_nm_grains_W_per_m_K": 0.86, "conductivity_by_axis_within_one_100_nm_grain_W_per_m_K": {"a": 0.81, "b": 0.93, "c": 0.83}, "frequency_below_which_heat_is_carried_in_100_nm_grains_cm-1": {"50%": 32, "90%": 303}, "percent_of_heat_by_the_lowest_three_branches_in_100_nm_grains": 56, "lattice_thermal_diffusivity_mm2_per_s": 0.36, "isochoric_heat_capacity_MJ_per_m3_K": 2.49, "heat_carriers": {"median_free_path_nm": 5.0, "median_speed_km_per_s": 1.7, "median_lifetime_ps": 3.0, "percent_of_heat_capacity_that_carries_half_the_heat": 0.5}, "frequency_below_which_heat_is_carried_cm-1": {"50%": 28, "90%": 288}, "percent_of_heat_by_frequency_cm-1": {"0 to 50": 65, "50 to 100": 13, "100 to 150": 5, "150 to 200": 2, "200 to 250": 3, "250 to 300": 3, "300 to 350": 3, "350 to 400": 3, "over 400": 3}, "percent_of_heat_by_branch": {"1": 26, "2": 22, "3": 11, "4": 2, "5": 1, "6": 1, "7 to 120": 35}, "modes_that_carry_the_most_heat": [{"branch": 3, "at": "q = (1/7, 0, 0)", "equivalent_wavevectors": 2, "frequency_cm-1": 29, "speed_km_per_s": 3.3, "lifetime_ps": 5.9, "percent_of_heat": 4.8}, {"branch": 2, "at": "q = (1/7, 0, 0)", "equivalent_wavevectors": 2, "frequency_cm-1": 21, "speed_km_per_s": 2.3, "lifetime_ps": 10, "percent_of_heat": 4.0}, {"branch": 3, "at": "q = (0, 0, 1/5)", "equivalent_wavevectors": 2, "frequency_cm-1": 27, "speed_km_per_s": 3.8, "lifetime_ps": 4.9, "percent_of_heat": 3.9}, {"branch": 1, "at": "q = (1/7, 1/3, 0)", "equivalent_wavevectors": 4, "frequency_cm-1": 22, "speed_km_per_s": 2.1, "lifetime_ps": 6.2, "percent_of_heat": 3.8}, {"branch": 2, "at": "q = (0, 1/3, 0)", "equivalent_wavevectors": 2, "frequency_cm-1": 26, "speed_km_per_s": 2.4, "lifetime_ps": 6.3, "percent_of_heat": 3.6}, {"branch": 1, "at": "q = (1/7, 0, −1/5)", "equivalent_wavevectors": 2, "frequency_cm-1": 21, "speed_km_per_s": 1.9, "lifetime_ps": 15, "percent_of_heat": 3.5}, {"branch": 2, "at": "q = (0, 1/3, 1/5)", "equivalent_wavevectors": 4, "frequency_cm-1": 28, "speed_km_per_s": 2.2, "lifetime_ps": 4.9, "percent_of_heat": 3.4}, {"branch": 1, "at": "q = (1/7, 0, 1/5)", "equivalent_wavevectors": 2, "frequency_cm-1": 22, "speed_km_per_s": 1.8, "lifetime_ps": 13, "percent_of_heat": 2.5}], "heat_capacity_weighted_anharmonic_linewidth_percent_of_frequency": 7.7, "cubic_forces_at_classical_thermal_displacements_percent_of_harmonic": 21, "four_phonon_percent_of_heat_carrying_phonons_scattering": 15, "tunnelling_percent_of_conductivity": 64}, "ground_state": {"method": "r²SCAN", "program": "dft", "energy_above_hull_meV_per_atom": 43, "magnetic_order": "none"}, "notes_on_the_results": {"notes": ["The direction of the lowest principal value lies 38° from a.", "The conductivity would be 7% higher without four-phonon scattering, and unchanged in the relaxation-time approximation.", "Our own correction for the longest sound waves, which phono3py's mesh samples poorly, gives 6% of the conductivity.", "The grains' walls are taken to scatter every phonon. The conductivity in grains includes 0.56 W/(m K) of tunnelling, which was calculated again with the walls' scattering added to the modes' widths. The values by axis within one grain include tunnelling.", "Tunnelling isn't calculated again for the mean values without four-phonon scattering and with one isotope of each element, but is held at 0.56 W/(m K).", "By the fitted force constants, the lowest optical mode at Γ is 44 cm⁻¹, with 50% of its kinetic energy on F (18% on F4), 37% on Ba and 12% on Bi; and the lowest mode of the waves that double the cell, at q = (0, 0, 1/2), is 26 cm⁻¹, with 35% of its kinetic energy on F, 30% on Ba and 29% on Bi. Under 40 cm⁻¹ the fit can be off by tens of cm⁻¹, and can hide a weak instability. A mode can be low because its atoms are heavy, so these shares needn't show which atom is held most loosely.", "At 300 K its phonons are strongly damped. Heat then also shifts their frequencies, which is left out, and can change the value by a third or more.", "A separate calculation of its harmonic spectrum, by frozen waves, found no imaginary mode at its own wavevectors.", "The remaining notes are on the crystal's structure and ground state.", "The ground state's band edges weren't searched for again with spin–orbit coupling, so its gap with that may be too wide."]}, "run_times": {"this_property": ["Drawing of randomly displaced supercells: 5 s on 4 vCPUs (Intel Xeon).", "r²SCAN single point, 74 runs: from 10 s (120 atoms, 3 k-points) to 1.7 min (200 atoms, 4 k-points) on 16 vCPUs, summing to 45 min.", "r²SCAN DFPT permittivity and Born charges with their ground state (40 atoms, 20 k-points, further k-points of its own for the field's response): 46 s on 16 vCPUs (Intel Xeon).", "phono3py and FourPhonon, phonon Boltzmann transport with three-phonon scattering and randomly sampled four-phonon processes, after a fit of force constants to given forces (40 atoms, 105 three-phonon q-points): 16 min on 16 vCPUs (AMD EPYC).", "Together these used 16 vCPU-hours."]}}